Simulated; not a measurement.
{"formula": "CsPd2Te3", "space_group": "P-3m1", "property": "refractive index and optical absorption", "method": {"name": "r²SCAN+rVV10 by independent particles, moved to HSE06's gap, without excitons, local fields, phonons or spin–orbit coupling", "program": "dft", "known_error": "In our tests on 54 crystals with direct gaps over 1.2 eV, it missed the refractive index measured below the gap by 3% on average, while Abbe numbers were about a quarter too high, and absorption near the edge was often only half the measured."}, "notes": ["If p, d or f levels of Te form a band edge, spin–orbit coupling mixes them, which can brighten a weak or forbidden transition, though not one that parity forbids, and can shrink the spread between polarisations.", "The onsets share the error of HSE06's gap. In our tests on nine compounds of Pd, Pt or Ir without moments, none an oxide, fluoride or chloride, HSE06 missed the measured gap by 0.3 eV on average, either way.", "Coordinates of k are in the reciprocal axes of the conventional cell.", "The remaining notes are on the crystal's structure and ground state.", "Without spin–orbit coupling, a narrow gap in r²SCAN+rVV10 of a compound of Sb, Te, Hg or Tl can be too wide as well as too narrow."], "caution": "Some of these results are doubtful; see the notes after them.", "values": {"refractive_index_at_long_wavelengths": 3.65, "electronic_permittivity": 13.3, "refractive_index_at_589_nm": 4.03, "refractive_index_at_589_nm_by_polarisation": {"across c": 4.38, "along c": 3.29}, "birefringence_at_long_wavelengths": 1.199, "birefringence_at_589_nm": 1.092, "abbe_number": null, "onset_of_direct_absorption_at_1_per_μm_eV": 1.01, "onset_above_band_gap_eV": 0.26, "onset_of_direct_absorption_at_10_per_μm_eV": 1.05, "direct_absorption_at_589_nm_per_μm": 40, "efficiency_of_an_ideal_solar_cell_0.5_μm_thick_by_direct_absorption_percent": 20.4}, "structure": {"cell": {"a": 7.924, "c": 7.253}, "sites": [["Cs", "2d", "1/3", "2/3", 0.3712], ["Pd", "1a", 0, 0, 0], ["Pd", "3e", 0.5, 0, 0], ["Te", "6i", 0.17, 0.83, 0.8158]], "relaxed_in": "r²SCAN+rVV10", "starting_structure": "a calculated one, made by putting other elements into a structure from the Materials Project or the Crystallography Open Database and relaxing it with the learned potential PET-OMat"}, "ground_state": {"method": "r²SCAN+rVV10", "program": "dft", "energy_above_hull_meV_per_atom": 23, "magnetic_order": "none"}, "notes_on_the_results": {"notes": ["Every transition is moved up by 0.25 eV, which makes the least direct gap 1.01 eV, as in HSE06. The band gap in HSE06 is 0.75 eV, and without phonons nothing is absorbed between the two.", "The transition across r²SCAN+rVV10's least direct gap, at a point near k = (0.46, 0, 0.17), is weak: its Kane energy 2|p|²/m is 0.84 eV, as a mean over polarisations (1.3 across c and 0.02 along c). The first transition at that point whose mean Kane energy is 1 eV or more lies 1.17 eV higher. But absorption is strong just above that gap, so the transition across the least direct gap doesn't describe the edge.", "Some polarisation reaches 1 per μm at 1.01 eV, and at 1.38 eV all of them do, a spread of 0.37 eV. By axis, it is first reached at 1.01 eV across c and 1.38 eV along c.", "Up to 8 eV, the mean ε₂, smoothed by 0.1 eV, has peaks of 12 at 1.2 eV, 16 at 2.2 eV and 8.1 at 5.2 eV.", "Light of 589 nm lies above the direct gap, so the index there is the real part of a complex one, which we haven't tested and which can change fast with the wavelength. The mean index doesn't rise from 656 nm to 486, where it is 3.76 and 2.70, so it has no Abbe number.", "Sunlight (AM1.5G) offers 57.9 mA/cm² above the band gap of 0.75 eV, of which a film 500 nm thick on a mirror, with no reflection at its front, absorbs 47.9 by direct transitions. With only the radiative loss of a perfect absorber with that gap, a film's efficiency would be 20.4%.", "Spin–orbit coupling, which is left out, narrows the least direct gap by 0.22 eV, and may move the onsets by as much.", "The remaining notes are on the crystal's structure and ground state.", "Another structure of this formula, one from Alexandria in space group R-3m, lies 11 meV per atom below the crystal."]}, "run_times": {"this_property": ["HSE06 single point with band energies (12 atoms, 48 k-points, bands at 1 k-point): 45 s on 16 vCPUs (Intel Xeon).", "HSE06 single point (12 atoms, 48 k-points): 42 s on 16 vCPUs (Intel Xeon).", "r²SCAN+rVV10 single point with independent-particle optics (12 atoms, 5×5×5 k-mesh, 182 bands, k·p interpolation between the k-points): 1.8 min on 4 vCPUs (Intel Xeon).", "r²SCAN+rVV10 single point with independent-particle optics (12 atoms, 5×5×5 k-mesh, 1 k-point for the optics, 40 empty bands): 62 s on 4 vCPUs (Intel Xeon).", "Together these used 35 vCPU-minutes."]}}